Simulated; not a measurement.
{"series": "CH2CHCCH2* → CH2CHCCH* + H*, on the clean faces of conductors", "what_changes": "the face", "about": "These values are gathered from the members' own records, and the series may have further members that aren't given here. A pair of members is compared in the methods that have both. The methods disagree on it if two put it in opposite orders, each by more than any stated margin, and it's otherwise too close to tell if one is within that margin. Signs are counted likewise. A percentage is null where the mean size is within the margin. Agreement between methods doesn't show that they're right.", "quantities": [{"quantity": "the reaction's energy, in eV", "methods_and_checks": ["Plane-wave PAW DFT. rev-vdW-DF2 made the structures and vibrations, from starts that learned potentials proposed, and r²SCAN+rVV10, optB88-vdW and RPBE are single points on those structures. optB88-vdW is close kin to rev-vdW-DF2, so their agreement shows little, and RPBE has no dispersion, so it binds large fragments too weakly. A star marks what is adsorbed. Each fragment is alone in its cell on a clean face, where a film that grows is crowded and rough. Energies are electronic, with no zero-point energy unless they say so. Against 9 binding energies of H, O and small molecules on Ru, Rh and Ir, derived from measurements, the mean absolute error was 0.33 eV (29% of the mean size) in rev-vdW-DF2, 0.49 (43%) in r²SCAN+rVV10, 0.33 (29%) in optB88-vdW and 0.29 (25%) in RPBE. In rev-vdW-DF2, all of them were too strong. RPBE's error is mostly that of NH₃ and two alkanes, which it binds too weakly or not at all. In rev-vdW-DF2, 7 differences between them of over 0.2 eV (0.61 on average) were 25% off, and 100% had the right sign. So rev-vdW-DF2 missed our pass mark (0.2 eV and 25%, with differences under 50% off and 85% right in sign). Trends between faces are barely tested. No measured case had a halogen, a precursor or a large ligand, or was on Mo or a compound."], "members": [{"member": "Ir(211)", "rev-vdW-DF2": -0.49, "r²SCAN+rVV10": -0.66, "optB88-vdW": -0.32, "RPBE": -0.2}, {"member": "Mo(110)", "rev-vdW-DF2": -0.73, "r²SCAN+rVV10": -0.81, "optB88-vdW": -0.67, "RPBE": -0.69}, {"member": "Rh(211)", "rev-vdW-DF2": -0.5, "r²SCAN+rVV10": -0.63, "optB88-vdW": -0.41, "RPBE": -0.44}], "agreement": {"margin": 0.05, "all methods but RPBE": {"on_each_member's_sign": {"agree": 3, "disagree": 0}, "on_each_pair's_order": {"agree": 2, "disagree": 0, "too_close_to_tell": 1}}, "all methods": {"on_each_member's_sign": {"agree": 3, "disagree": 0}, "on_each_pair's_order": {"agree": 2, "disagree": 0, "too_close_to_tell": 1}}, "r²SCAN+rVV10 against rev-vdW-DF2": {"on_each_member's_sign": {"agree": 3, "disagree": 0}, "on_each_pair's_order": {"agree": 2, "disagree": 0, "too_close_to_tell": 1}, "mean_difference": -0.127, "mean_absolute_difference_as_percent_of_the_mean_size": 22.1, "mean_absolute_difference_in_changes_between_members_as_percent_of_their_mean_size": 37.5}, "optB88-vdW against rev-vdW-DF2": {"on_each_member's_sign": {"agree": 3, "disagree": 0}, "on_each_pair's_order": {"agree": 2, "disagree": 0, "too_close_to_tell": 1}, "mean_difference": 0.107, "mean_absolute_difference_as_percent_of_the_mean_size": 18.6, "mean_absolute_difference_in_changes_between_members_as_percent_of_their_mean_size": 45.8}, "RPBE against rev-vdW-DF2": {"on_each_member's_sign": {"agree": 3, "disagree": 0}, "on_each_pair's_order": {"agree": 2, "disagree": 0, "too_close_to_tell": 1}, "mean_difference": 0.13, "mean_absolute_difference_as_percent_of_the_mean_size": 22.7, "mean_absolute_difference_in_changes_between_members_as_percent_of_their_mean_size": 104.2}}}, {"quantity": "the barrier, as the rise from the reactants to the highest of them, the top and the products, in eV", "methods_and_checks": ["Plane-wave PAW DFT. rev-vdW-DF2 made the structures and vibrations, from starts that learned potentials proposed, and r²SCAN+rVV10, optB88-vdW and RPBE are single points on those structures. optB88-vdW is close kin to rev-vdW-DF2, so their agreement shows little, and RPBE has no dispersion, so it binds large fragments too weakly. A star marks what is adsorbed. Each fragment is alone in its cell on a clean face, where a film that grows is crowded and rough. Energies are electronic, with no zero-point energy unless they say so. Against 15 barriers of small molecules on Ru, Rh, Ir and NiAl, derived from measurements (three are those of functionals that match molecular beams, one of them RPBE), the mean absolute error was 0.41 eV (46% of the mean size) in rev-vdW-DF2, 0.50 (55%) in r²SCAN+rVV10, 0.35 (39%) in optB88-vdW and 0.16 (18%) in RPBE. On average rev-vdW-DF2 put the 7 from the gas 0.56 eV (77%) too low, the 5 splittings on the surface 0.29 eV (31%) too low and the 3 recombinations 0.28 eV (22%) too high. In rev-vdW-DF2, 29 differences between them of over 0.2 eV (0.87 on average) were 58% off, and 86% had the right sign. So rev-vdW-DF2 missed our pass mark (0.2 eV and 25%, with differences under 50% off and 85% right in sign). RPBE met it. Trends between faces are barely tested. No measured case had a halogen, a precursor or a large ligand, or was on Mo or a silicide."], "members": [{"member": "Ir(211)", "rev-vdW-DF2": 0.51, "r²SCAN+rVV10": 0.41, "optB88-vdW": 0.68, "RPBE": 0.81}, {"member": "Mo(110)", "rev-vdW-DF2": 0.28, "r²SCAN+rVV10": 0.28, "optB88-vdW": 0.34, "RPBE": 0.31}, {"member": "Rh(211)", "rev-vdW-DF2": 0.35, "r²SCAN+rVV10": 0.28, "optB88-vdW": 0.48, "RPBE": 0.43}], "agreement": {"margin": 0.05, "all methods but RPBE": {"on_each_member's_sign": {"agree": 3, "disagree": 0}, "on_each_pair's_order": {"agree": 2, "disagree": 0, "too_close_to_tell": 1}}, "all methods": {"on_each_member's_sign": {"agree": 3, "disagree": 0}, "on_each_pair's_order": {"agree": 2, "disagree": 0, "too_close_to_tell": 1}}, "r²SCAN+rVV10 against rev-vdW-DF2": {"on_each_member's_sign": {"agree": 3, "disagree": 0}, "on_each_pair's_order": {"agree": 2, "disagree": 0, "too_close_to_tell": 1}, "mean_difference": -0.0567, "mean_absolute_difference_as_percent_of_the_mean_size": 14.9, "mean_absolute_difference_in_changes_between_members_as_percent_of_their_mean_size": 43.5}, "optB88-vdW against rev-vdW-DF2": {"on_each_member's_sign": {"agree": 3, "disagree": 0}, "on_each_pair's_order": {"agree": 3, "disagree": 0}, "mean_difference": 0.12, "mean_absolute_difference_as_percent_of_the_mean_size": 31.6, "mean_absolute_difference_in_changes_between_members_as_percent_of_their_mean_size": 47.8}, "RPBE against rev-vdW-DF2": {"on_each_member's_sign": {"agree": 3, "disagree": 0}, "on_each_pair's_order": {"agree": 3, "disagree": 0}, "mean_difference": 0.137, "mean_absolute_difference_as_percent_of_the_mean_size": 36.0, "mean_absolute_difference_in_changes_between_members_as_percent_of_their_mean_size": 117.4}}}]}